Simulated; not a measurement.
{"property": "how strain changes a hop's barrier", "host": "rock-salt MgO", "formula": "MgO", "defect": "an interstitial P", "symbol": "P_i", "method": "Plane-wave PAW DFT, in a supercell of 160 sites with one k-point away from Γ, Gaussian smearing of 0.01 eV and no symmetry, at 0 K and without vibrations, dispersion or spin–orbit coupling. The starts are the lowest form and the highest saddle of the lowest path for long-range travel that a search with elastic bands had found in r²SCAN, without strain and with an older build. r²SCAN relaxed the atoms to 0.005 eV/Å without strain, and to 0.01 at each strain of the series. The saddle, to twice those forces, came from a minimum-mode search that tested its curvature and order once but not its ends, and was mostly followed by relaxations across that mode and our own Newton steps along it. HSE06 and PBEsol each moved the atoms again, without strain. Each method has its own lattice and elastic constants, and its cutoff's middle is 570 eV in r²SCAN, 510 eV in HSE06 and 510 eV in PBEsol. Each relaxed cell was searched for lower electronic states. A strained one starts from the unstrained structure and magnetic order, so another form may come lower under strain. Dipoles come from the stress less the perfect supercell's, averaged over the defect's own symmetry. Charged formation energies have Kumagai and Oba's correction, with r²SCAN's static permittivity and its slope in the strain. Their dipoles take the band edge's own slope, in place of the program's estimated offset. A barrier is a plain difference of energies.", "known_error": "This kind missed its check against measurements. The main methods missed five measured migration volumes, all small, by 93% of their mean size on average. Only one was in a host with a gap, germanium, where r²SCAN has the right sign but over twice the size. No saddle's anisotropy was checked. A migration volume can depend on the supercell's size, mostly in oxides and Ge. In r²SCAN a larger supercell changed 13 of 77 migration volumes by over 10% and 0.5 Å³, with a median of 19% among those. Ten of them were among the 32 in oxides, and two among the five in Ge.", "definitions": "Strain and stress are positive in tension. The conventional cell's a lies along x and its b in the plane of x and y, and tensors are listed as xx, yy, zz, yz, xz and xy. The elastic dipole is minus the formation energy's slope in the strain, with the atoms' chemical potentials fixed. The relaxation volume is that energy's slope in the pressure, where 1 Å³ is 6.24 meV/GPa. It's the crystal's change of volume at a fixed number of sites. An atom's listed neighbours are only its nearest, and may leave out bonds that are over about a tenth longer. A charged defect's values depend on where its electrons go, and have the Fermi level tied to the valence band's top unless they name the conduction band. Where a strain splits either edge, dipoles and slopes take its mean. The barrier is the saddle's energy over the lowest form's, which needn't lie beside it, and leaves out the defect's formation. The migration dipole is the saddle's less the mean over the lowest form's orientations, and a positive migration volume means that pressure raises the barrier. Under biaxial strain the crystal is a film on the named plane with a free face, and under uniaxial stress a bar along the named direction with free sides, both by linear elasticity. Slopes are for the printed orientation under each equivalent plane or direction. The series takes at each sign the one that lowers the energy most, as if the defect could turn, and does so for the form and the saddle separately, so it gives the easiest copy of this hop, which needn't be enough for long-range travel. The barrier's slopes hold only while a strain splits the lowest form's orientations by less than kT.", "notes": ["This charge needn't be the stable one at a given Fermi level."], "host_crystal": {"space_group": "Fm-3m", "a_b_c_Å": {"r²SCAN": [4.204, 4.204, 4.204], "HSE06": [4.202, 4.202, 4.202], "PBEsol": [4.215, 4.215, 4.215]}, "volume_per_atom_Å3": {"r²SCAN": 9.29, "HSE06": 9.27, "PBEsol": 9.36}, "bulk_modulus_GPa": {"r²SCAN": 167, "HSE06": 167, "PBEsol": 157}, "elastic_constants_in_r²SCAN_GPa": {"C11": 310, "C12": 95, "C44": 157}, "band_gap_eV": {"r²SCAN": 5.69, "HSE06": 6.55, "PBEsol": 4.62}, "gap_under_pressure_meV_per_GPa": {"r²SCAN": 61.2, "HSE06": 64.5, "PBEsol": 61.0}}, "lowest_form": {"charge": -1, "net_spin_μB": 0, "structure_in_r²SCAN": {"point_group_within_0.1_Å": "3m", "in_words": "One P has 1 O at 1.64 Å and 3 Mg at 2.23 Å, and lies 0.26 Å from a site of O, which in the perfect crystal has 6 neighbours at a mean 2.10 Å. One O lies between the sites, with 1 P at 1.64 Å, 3 Mg at 1.92 Å and 1 Mg at 2.10 Å. The host's other largest moves are O by 0.31 Å, O by 0.30 Å and O by 0.30 Å.", "nearest_atoms_Å": ["O -0.47 0.48 -0.48", "P 0.47 -0.48 0.48", "Mg -1.96 -0.38 0.37", "Mg 0.38 1.96 0.38", "Mg 0.38 -0.38 -1.96", "Mg -1.69 1.69 -1.69", "Mg 0.27 -0.28 2.69", "Mg 0.28 -2.69 0.28", "Mg 2.69 -0.28 0.29", "O -1.97 1.97 0.45", "O -1.97 -0.45 -1.97", "O 0.45 1.97 -1.97"]}, "Bader_charges_and_volumes_in_r²SCAN": "P -0.84 e and 18.4 Å³; O -1.68 e and 9.9 Å³; the perfect host's Mg +1.74 e and 4.4 Å³; the perfect host's O -1.74 e and 14.1 Å³", "elastic_dipole_eV": {"r²SCAN": [37.1, 37.1, 37.1, 1.8, -1.8, 1.8], "HSE06": [37.1, 37.1, 37.1, 1.7, -1.7, 1.7], "PBEsol": [34.8, 34.8, 34.8, 1.7, -1.7, 1.7]}, "relaxation_volume_Å3": {"r²SCAN": 35.7, "HSE06": 35.6, "PBEsol": 35.4}, "relaxation_volume_with_the_Fermi_level_at_the_conduction_band_Å3": {"r²SCAN": 25.9, "HSE06": 25.3, "PBEsol": 25.7}}, "saddle": {"charge": -1, "net_spin_μB": 0, "structure_in_r²SCAN": {"point_group_within_0.1_Å": "mm2", "in_words": "One P lies between the sites, with 2 O at 1.95 Å, 2 Mg at 2.14 Å and 4 Mg at 2.47 to 2.54 Å. The host's other largest moves are Mg by 0.68 Å, Mg by 0.68 Å, O by 0.46 Å and O by 0.46 Å.", "nearest_atoms_Å": ["P 0.00 0.00 0.00", "O 0.05 1.38 1.37", "O 0.05 -1.38 -1.38", "Mg 0.30 1.50 -1.50", "Mg 0.30 -1.50 1.49", "Mg -2.02 1.01 1.00", "Mg -2.02 -1.01 -1.01", "Mg 2.08 -1.03 -1.03", "Mg 2.08 1.03 1.03"]}, "Bader_charges_and_volumes_in_r²SCAN": "P -0.94 e and 17.7 Å³", "elastic_dipole_eV": {"r²SCAN": [33.4, 43.4, 43.4, -9.6, 0.0, 0.0], "HSE06": [33.7, 43.1, 43.1, -9.5, 0.0, 0.0], "PBEsol": [30.6, 41.0, 41.0, -9.2, 0.0, 0.0]}, "relaxation_volume_Å3": {"r²SCAN": 38.6, "HSE06": 38.4, "PBEsol": 38.2}, "relaxation_volume_with_the_Fermi_level_at_the_conduction_band_Å3": {"r²SCAN": 28.7, "HSE06": 28.1, "PBEsol": 28.4}}, "hop": {"largest_moves_between_its_ends": "P by (0.0, -1.8, -1.8) Å, O by (-0.8, -0.7, -0.7) Å and O by (0.8, -0.7, -0.7) Å", "barrier_eV": {"r²SCAN": 1.3, "HSE06": 1.25, "PBEsol": 1.13}, "migration_dipole_eV": {"r²SCAN": [-3.7, 6.3, 6.3, -9.6, 0.0, 0.0], "HSE06": [-3.4, 6.0, 6.0, -9.5, 0.0, 0.0], "PBEsol": [-4.2, 6.2, 6.2, -9.2, 0.0, 0.0]}, "migration_volume_Å3": {"r²SCAN": 2.9, "HSE06": 2.7, "PBEsol": 2.8}, "slopes_of_the_barrier": {"meV_per_%_of_biaxial_strain": {"(0 0 1), (0 1 0)": {"r²SCAN": 12, "HSE06": 13, "PBEsol": 18}, "(1 0 0)": {"r²SCAN": -149, "HSE06": -141, "PBEsol": -149}}, "meV_per_%_of_strain_under_uniaxial_stress": {"[1 1 0], [1 -1 0], [1 0 -1], [1 0 1]": {"r²SCAN": 6, "HSE06": 6, "PBEsol": 9}, "[0 1 1]": {"r²SCAN": 30, "HSE06": 31, "PBEsol": 27}, "[0 1 -1]": {"r²SCAN": -171, "HSE06": -166, "PBEsol": -167}}}, "classical_rates_with_an_assumed_prefactor_of_1e13_per_s": {"at_400_°C": {"log10_of_hops_per_s": {"r²SCAN": 3.2, "HSE06": 3.6, "PBEsol": 4.5}, "factor_at_1_GPa_of_pressure": {"r²SCAN": 0.74, "HSE06": 0.75, "PBEsol": 0.74}, "range_of_the_methods_in_decades": 1.3}}}, "agreement_of_the_methods": "Each of the defect's volumes and slopes has 3 methods. Of the 10 that aren't close to zero, they agree on every sign, and their range is a median 4% of the largest size.", "series_in_r²SCAN": {"hydrostatic_pressure": {"volume_change_%": [-1.5, 0.0, 1.5], "pressure_GPa": [2.58, 0.0, -2.42], "lowest_form": {"mean_distance_from_P_to_its_1_nearest_O_Å": [1.638, 1.644, 1.649]}, "saddle": {"mean_distance_from_P_to_its_2_nearest_O_Å": [1.939, 1.95, 1.96]}, "barrier_eV": [1.348, 1.303, 1.259]}, "biaxial_strain_on_(0 0 1)_unless_another_is_named": {"strain_%": [-2.0, -1.0, 0.0, 1.0, 2.0], "stress_GPa": [-7.88, -3.7, 0.0, 3.26, 6.12], "volume_change_per_unit_strain": 1.39, "lowest_form": {"mean_distance_from_P_to_its_1_nearest_O_Å": [1.636, 1.639, 1.644, 1.65, 1.658]}, "saddle": {"plane": ["(0 0 1)", "(0 0 1)", null, "(1 0 0)", "(1 0 0)"], "mean_distance_from_P_to_its_2_nearest_O_Å": [1.943, 1.947, 1.95, 1.972, 1.994]}, "barrier_eV": [1.089, 1.253, 1.303, 1.152, 0.99]}, "uniaxial_stress_along_[1 1 0]_unless_another_is_named": {"strain_%": [-1.0, 0.0, 1.0], "stress_GPa": [-3.4, 0.0, 3.19], "volume_change_per_unit_strain": 0.66, "lowest_form": {"direction": ["[1 -1 0]", null, "[1 1 0]"], "mean_distance_from_P_to_its_1_nearest_O_Å": [1.641, 1.644, 1.647]}, "saddle": {"direction": ["[0 1 1]", null, "[0 1 -1]"], "mean_distance_from_P_to_its_2_nearest_O_Å": [1.936, 1.95, 1.957]}, "barrier_eV": [1.297, 1.303, 1.151]}}, "run_times": ["r²SCAN relaxation and search for lower states of the perfect supercell, in the DFT code (160 atoms): 104 s on 8 vCPUs (AMD EPYC).", "r²SCAN relaxation and search for lower states, in the DFT code (161 atoms): 179 s on 8 vCPUs (AMD EPYC).", "r²SCAN relaxations and searches for lower states under strain of the perfect supercell, in the DFT code, 7 runs (160 atoms): 140 to 279 s each on 8 vCPUs (AMD EPYC).", "r²SCAN relaxations and searches for lower states under strain, in the DFT code (161 atoms): 781 s on 8 vCPUs (AMD EPYC).", "r²SCAN saddle search and search for lower states, in the DFT code (161 atoms): 732 s on 8 vCPUs (AMD EPYC).", "r²SCAN saddle searches and searches for lower states under strain, in the DFT code (161 atoms): 1,265 s on 8 vCPUs (AMD EPYC).", "HSE06 relaxation and search for lower states of the perfect supercell, in the DFT code (160 atoms): 27 s on one H100.", "HSE06 relaxation and search for lower states, in the DFT code (161 atoms): 29 s on one H200.", "HSE06 saddle search and search for lower states, in the DFT code (161 atoms): 25 s on one H200.", "PBEsol relaxation and search for lower states of the perfect supercell, in the DFT code (160 atoms): 60 s on 8 vCPUs (AMD EPYC).", "PBEsol relaxation and search for lower states, in the DFT code (161 atoms): 99 s on 8 vCPUs (AMD EPYC).", "PBEsol saddle search and search for lower states, in the DFT code (161 atoms): 88 s on 8 vCPUs (AMD EPYC)."]}